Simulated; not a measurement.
{"material": "amorphous Si₈₅B₁₅ oxynitride with 77% N", "family": "silicate glasses and oxynitrides", "design": {"base": "Si", "second": "B", "second_percent": 15, "third": null, "third_percent": 0, "fourth": null, "fourth_percent": 0, "nitrogen": 77}, "nominal_atomic_percent": {"B": 6.28, "N": 44.78, "O": 13.38, "Si": 35.57}, "method": "One cell of this glass, which learned potentials quenched from the melt and DFT then relaxed. One cell's values scatter about the glass's. Springs kept the hot anions from pairing. So fast a quench leaves more disorder than a real glass has, and the composition may really crystallise or unmix. VASP then calculated the cells in r²SCAN+rVV10 at one k-point, without spin. A cell counts as relaxed if no force is over 0.15 eV/Å. A learned potential proposes how the ions follow a strain or a field, and directions in which it slides are pinned. That can leave one cell's modulus a fifth too high. The moduli are Voigt's averages, an upper bound. Neighbours are counted within 1.32 times the cation's usual distance to its three nearest anions, and their means are over the cations. The mean bond length averages each kind of bond's median. The formation energy is from the elements' crystals and molecules, whose runs had their own cutoff and k-meshes, with no correction. The electrons' responses are plain r²SCAN's. The spectrum is of independent electrons on a finer mesh, with the empty bands raised by HSE06's shift. Tauc's line is fitted where α is 30,000 to 200,000 per cm, and no gap is given where it ends well below the cells' lowest transitions. The index is at 633 nm, from ε∞ in a finite field, with that spectrum's dispersion.", "check_against_measurements": {"summary": "Against measurements on dense films and bulk glasses of oxides and oxynitrides, this method's mean error, and its root-mean-square error in a change, were: density 1% low and 5% (45 cases); Young's modulus 18% low and 21% (29 cases); index 1% high and 3% (34 cases); dielectric constant κ 3% low and 37% (76 cases); Tauc gap 13% low and 23% (31 cases, and 1 with no value). Over amorphous materials of all sorts, they were 1% high and 2% for 50 bond lengths, and 1% high and 13% for 53 coordination numbers. No formation energy or thermal conductivity was compared.", "properties": {"density": {"bar": "met", "least_change_taken_as_resolved": "12%"}, "Young's modulus": {"bar": "missed, with an error in a change of 21% (23% among films), against a bar of 11% and 64% for predicting no change", "least_change_taken_as_resolved": "26%"}, "refractive index": {"bar": "missed, with an error in a change of 4.1% among films, against a bar of 3.5% and 19% for predicting no change", "least_change_taken_as_resolved": "7%"}, "dielectric constant κ": {"bar": "missed, with an error in a change of 37% (45% among films), against a bar of 15% and 90% for predicting no change", "least_change_taken_as_resolved": "45%"}, "Tauc gap": {"bar": "missed, with an error in a change of 23%, against a bar of 9% and 39% for predicting no change", "least_change_taken_as_resolved": "26%"}, "mean bond length": {"bar": "missed, with an error in a change of 2.7% among films, against a bar of 2% and 22% for predicting no change", "least_change_taken_as_resolved": "4%"}, "mean coordination number": {"bar": "missed, with an error in a change of 13% (15% among films), against a bar of 10% and 69% for predicting no change", "least_change_taken_as_resolved": "17%"}}}, "caution": "Some of these results are doubtful; see the notes after them.", "atoms_in_the_cell": {"B": 6, "N": 46, "O": 14, "Si": 37}, "density_g_per_cm3": 2.861, "youngs_modulus_gpa": 213.221, "mean_coordination": 3.884, "mean_bond_length_angstrom": 1.691, "formation_energy_ev_per_atom": -1.4, "bulk_modulus_gpa": 147.027, "shear_modulus_gpa": 84.726, "failures": [], "structure_from_the_learned_potential": {"cubic_cell_side_angstrom": 10.471, "positions_angstrom": {"B": [[8.227, 2.94, 2.2], [6.917, 6.377, 9.087], [7.987, 9.539, 0.649], [1.1, 0.725, 1.462], [4.517, 2.826, 0.364], [3.092, 8.389, 2.314]], "N": [[1.346, 3.324, 4.359], [7.707, 4.422, 5.892], [5.504, 2.273, 7.769], [8.825, 10.133, 10.062], [6.32, 7.779, 9.024], [0.466, 5.869, 4.399], [7.969, 5.88, 9.969], [7.499, 1.277, 5.606], [1.202, 3.01, 8.833], [9.612, 6.326, 6.603], [8.368, 7.136, 4.173], [10.156, 1.024, 4.6], [8.22, 8.254, 1.337], [9.59, 3.18, 2.676], [2.018, 8.138, 1.384], [3.09, 2.889, 0.394], [4.74, 0.366, 5.939], [3.021, 0.771, 8.533], [9.933, 9.044, 5.707], [4.925, 4.064, 5.785], [2.78, 2.326, 6.409], [4.424, 8.269, 4.876], [0.758, 9.432, 8.345], [1.446, 4.803, 6.83], [3.06, 8.508, 9.547], [1.581, 0.546, 0.072], [3.583, 4.259, 8.246], [9.635, 5.967, 1.904], [8.209, 9.835, 3.665], [6.957, 10.448, 8.018], [5.369, 3.787, 10.193], [10.439, 7.916, 0.063], [5.277, 1.583, 0.436], [2.405, 9.801, 6.196], [10.103, 3.101, 6.345], [1.747, 7.507, 6.368], [1.515, 1.82, 2.309], [7.743, 2.358, 9.561], [0.131, 10.351, 2.074], [0.009, 8.278, 3.214], [6.181, 5.372, 8.162], [5.633, 0.364, 3.376], [1.54, 4.561, 2.06], [9.431, 1.245, 7.761], [1.646, 5.902, 9.552], [7.37, 1.879, 2.63]], "O": [[7.308, 8.137, 6.406], [9.962, 4.005, 0.136], [7.739, 3.81, 1.23], [4.385, 6.355, 9.857], [6.87, 10.197, 1.009], [5.447, 5.679, 3.813], [3.919, 3.456, 2.974], [3.853, 7.266, 2.472], [3.012, 5.382, 4.384], [3.324, 9.601, 2.995], [4.28, 7.739, 7.37], [6.166, 8.075, 2.969], [8.805, 8.304, 8.317], [9.163, 4.098, 8.346]], "Si": [[9.946, 9.83, 3.903], [8.231, 0.82, 8.927], [10.321, 4.408, 1.666], [6.173, 0.943, 6.75], [7.735, 8.325, 3.044], [4.13, 3.188, 7.042], [10.172, 2.764, 8.096], [9.086, 4.688, 6.716], [8.776, 7.698, 5.778], [3.219, 0.691, 6.79], [2.246, 1.9, 9.686], [6.145, 0.959, 1.769], [1.614, 4.878, 3.73], [1.395, 3.291, 6.016], [1.858, 7.335, 10.303], [4.48, 9.923, 4.243], [6.059, 2.374, 9.491], [9.891, 9.01, 9.285], [2.554, 3.138, 1.985], [0.785, 6.184, 6.077], [9.202, 1.513, 6.001], [4.512, 7.739, 8.976], [0.909, 9.02, 6.645], [4.983, 7.232, 3.623], [7.258, 8.726, 7.94], [4.8, 4.971, 9.155], [8.37, 4.042, 10.176], [6.313, 4.672, 6.608], [8.965, 6.888, 0.615], [9.856, 6.734, 3.441], [0.471, 8.744, 1.674], [3.291, 8.23, 6.166], [2.172, 9.94, 9.279], [7.252, 0.757, 3.946], [1.919, 4.675, 8.52], [4.377, 4.514, 4.186], [0.322, 2.232, 3.507]]}}, "structure_relaxed_by_dft": {"cubic_cell_side_angstrom": 10.46, "positions_angstrom": {"B": [[8.214, 2.941, 2.205], [6.915, 6.367, 9.072], [7.977, 9.526, 0.65], [1.097, 0.729, 1.459], [4.515, 2.834, 0.365], [3.084, 8.383, 2.311]], "N": [[1.348, 3.315, 4.358], [7.707, 4.414, 5.852], [5.486, 2.248, 7.769], [8.827, 10.128, 10.063], [6.308, 7.775, 9.024], [0.466, 5.858, 4.397], [7.961, 5.864, 9.953], [7.497, 1.269, 5.609], [1.205, 3.006, 8.814], [9.597, 6.326, 6.596], [8.36, 7.133, 4.168], [10.156, 1.02, 4.599], [8.2, 8.236, 1.331], [9.578, 3.174, 2.676], [2.014, 8.14, 1.384], [3.087, 2.896, 0.381], [4.739, 0.352, 5.933], [3.015, 0.771, 8.518], [9.915, 9.041, 5.703], [4.933, 4.049, 5.771], [2.784, 2.321, 6.398], [4.412, 8.246, 4.874], [0.762, 9.414, 8.34], [1.443, 4.797, 6.824], [3.061, 8.503, 9.55], [1.584, 0.547, 0.074], [3.583, 4.254, 8.232], [9.626, 5.955, 1.899], [8.194, 9.827, 3.656], [6.955, 10.44, 8.017], [5.37, 3.788, 10.177], [10.43, 7.906, 0.068], [5.263, 1.587, 0.453], [2.399, 9.795, 6.186], [10.086, 3.098, 6.332], [1.739, 7.503, 6.356], [1.519, 1.818, 2.308], [7.734, 2.361, 9.543], [0.128, 10.344, 2.068], [0.009, 8.268, 3.214], [6.179, 5.373, 8.135], [5.622, 0.374, 3.383], [1.537, 4.556, 2.061], [9.433, 1.238, 7.755], [1.638, 5.901, 9.539], [7.359, 1.882, 2.629]], "O": [[7.298, 8.138, 6.407], [9.949, 3.977, 0.134], [7.727, 3.816, 1.232], [4.381, 6.341, 9.848], [6.856, 10.186, 0.998], [5.45, 5.671, 3.799], [3.927, 3.449, 2.959], [3.847, 7.256, 2.461], [3.018, 5.37, 4.388], [3.312, 9.594, 3.009], [4.269, 7.749, 7.373], [6.144, 8.088, 2.978], [8.794, 8.286, 8.324], [9.148, 4.098, 8.323]], "Si": [[9.93, 9.826, 3.889], [8.231, 0.818, 8.922], [10.311, 4.398, 1.662], [6.167, 0.94, 6.749], [7.718, 8.317, 3.039], [4.136, 3.183, 7.037], [10.165, 2.762, 8.083], [9.076, 4.683, 6.692], [8.762, 7.693, 5.773], [3.221, 0.689, 6.782], [2.247, 1.902, 9.674], [6.135, 0.954, 1.77], [1.618, 4.869, 3.73], [1.399, 3.286, 6.012], [1.854, 7.328, 10.297], [4.479, 9.905, 4.242], [6.047, 2.358, 9.485], [9.882, 9.005, 9.281], [2.554, 3.136, 1.973], [0.781, 6.175, 6.075], [9.201, 1.501, 5.996], [4.507, 7.735, 8.982], [0.9, 9.012, 6.638], [4.973, 7.218, 3.618], [7.245, 8.72, 7.946], [4.801, 4.965, 9.134], [8.351, 4.035, 10.163], [6.317, 4.707, 6.567], [8.958, 6.873, 0.613], [9.846, 6.72, 3.437], [0.467, 8.737, 1.676], [3.28, 8.22, 6.162], [2.175, 9.932, 9.272], [7.245, 0.764, 3.947], [1.921, 4.669, 8.509], [4.383, 4.5, 4.18], [0.324, 2.229, 3.501]]}}, "notes_on_the_results": {"known_limit": "Over the 6 cells of amorphous Si₈₅B₁₅ oxynitride with 77% N, 2 of the 37 B atoms have only two neighbours. The learned potential's fast quench often leaves such atoms, so boron's coordination here, and the properties that depend on it, needn't be a real glass's."}, "run_times": ["melt and quench on the learned potential PET-MAD-S 1.6 (with VASP's single points, to correct its pressure), 6 runs (98 to 103 atoms): 2,862 to 6,279 s each on 4 vCPUs (AMD EPYC, Intel Xeon).", "r²SCAN+rVV10 relaxation in VASP, 6 runs (98 to 103 atoms): 159 to 331 s each on 16 vCPUs (AMD EPYC, Intel Xeon).", "r²SCAN response to a field in VASP, 4 runs (98 atoms): 472 to 1,014 s each on 16 vCPUs (AMD EPYC, Intel Xeon).", "r²SCAN+rVV10 force constants in VASP, 4 runs (98 atoms): 480 to 692 s each on 16 vCPUs (AMD EPYC, Intel Xeon).", "r²SCAN+rVV10 elastic constants in VASP, 6 runs (98 to 103 atoms): 456 to 1,179 s each on 16 vCPUs (AMD EPYC, Intel Xeon).", "HSE06 levels in VASP, 4 runs (98 atoms): 67 to 110 s each on 16 vCPUs (AMD EPYC, Intel Xeon).", "r²SCAN optical spectrum in VASP, 4 runs (98 atoms): 317 to 576 s each on 16 vCPUs (AMD EPYC, Intel Xeon)."]}